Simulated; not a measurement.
{"formula": "CuInSeS", "space_group": "Cc", "property": "self-trapping of a carrier as a small polaron", "of": {"carrier": "electron"}, "method": {"name": "r²SCAN supercell at one k-point, searched from several distortions in PBEsol, with the carrier's self-interaction avoided by taking its energy from an orbital of the distorted, neutral cell and its forces from a run with a twentieth of it, and corrected for the cell's size", "program": "VASP 6.6.1, with our DFT code for the permittivities, and pydefect 0.10.1 for the correction", "known_error": "In 34 cases in oxides and halides, of which only three were free holes, it agreed with measurement on whether a carrier traps itself."}, "notes": ["A starting distortion around a single atom was calculated for In and Cu, and for no other element.", "The remaining notes are on the crystal's structure and ground state.", "r²SCAN puts Cu's and Ag's filled d levels too high, so such a compound's gap is typically 0.6 to 1.1 eV too narrow, and can close."], "values": {"trapping_energy_eV": 0.0}, "structure": {"cell": {"a": 8.006, "b": 8.007, "c": 6.958, "beta": 125.06}, "sites": [["Cu", "4a", 0, 0.1088, 0], ["In", "4a", 0.0193, 0.3709, 0.4992], ["Se", "4a", 0.3713, 0.1419, 0.2489], ["S", "4a", 0.401, 0.3873, 0.7497]], "relaxed_in": "r²SCAN", "starting_structure": "a calculated one from the Open Quantum Materials Database"}, "ground_state": {"method": "r²SCAN", "program": "our DFT code", "energy_above_hull_meV_per_atom": 2, "magnetic_order": "none"}, "notes_on_the_results": {"notes": ["The supercell has 48 atoms, and its images lie 10.6 Å apart. In that cell, at one mean-value k-point, away from Γ, VASP relaxed three starting distortions with PBEsol, in which none bound the electron, and then the likeliest of them with r²SCAN. In r²SCAN, at that k-point, the undistorted cell's lowest empty orbital is 30% on Se, 28% on S, 26% on In and 16% on Cu, counting only what lies within spheres about the atoms, which would miss much of it if it is s-like.", "No self-trapped electron was found. Held on and around one In (one with 2 S and 2 Se neighbours), it costs 1.18 eV more than a free electron at the conduction-band bottom, and is on the verge of spreading out. So the trapping energy is given as 0. A large polaron, wider than the cell, isn't ruled out."]}, "run_times": {"this_property": ["Our DFT code, r²SCAN single point (8 atoms, 60 k-points): 11 s on 4 vCPUs (AMD EPYC).", "Our DFT code, r²SCAN DFPT permittivity and Born charges with their ground state (8 atoms, 48 k-points): 2.9 min on 16 vCPUs (AMD EPYC).", "Our DFT code, r²SCAN DFPT Γ-point phonons with their ground state (8 atoms, 48 k-points): 13 min on 16 vCPUs (AMD EPYC).", "pydefect, finite-size charge corrections: 3 s on 4 vCPUs (AMD EPYC)."]}}